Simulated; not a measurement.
{"formula": "SrCu2SiSe4", "space_group": "I222", "property": "effective masses", "method": {"name": "r²SCAN without spin–orbit coupling or phonons, as the bare bands' conductivity masses, averaged over each edge's carriers at 300 K", "program": "The DFT code and BoltzTraP2 26.3.1"}, "notes": ["A carrier's mass is the harmonic mean over directions.", "The distance to the next band is the least at one k-point, among the states within 0.1 eV of the edge.", "Coordinates of k are in the reciprocal axes of the conventional cell.", "The remaining notes are on the crystal's structure and ground state.", "r²SCAN puts Cu's and Ag's filled d levels too high, so such a compound's gap is typically 0.6 to 1.1 eV too narrow, and can close."], "caution": "Some of these results are doubtful; see the notes after them.", "values": {"electron_mass_mₑ": 0.4, "electron_masses_by_direction_mₑ": {"along c": 0.32, "along a": 0.4, "along b": 0.53}, "electron_density_of_states_mass_mₑ": 0.4, "effective_density_of_conduction_states_at_300_K_per_cm3": 6.3e+18, "conduction_bottom_at": "zone-boundary point k = (0, 0, 1)", "distance_to_the_next_conduction_band_eV": 1.3, "hole_mass_mₑ": 0.44, "hole_masses_by_direction_mₑ": {"along b": 0.3, "along c": 0.5, "along a": 0.67}, "hole_density_of_states_mass_mₑ": 0.45, "effective_density_of_valence_states_at_300_K_per_cm3": 7.5e+18, "valence_top_at": "zone-boundary point k = (0, 0, 1)", "distance_to_the_next_valence_band_eV": 1.42}, "structure": {"cell": {"a": 6.501, "b": 7.235, "c": 8.02}, "sites": [["Sr", "2a", 0, 0, 0], ["Cu", "4j", 0, 0.5, 0.1636], ["Si", "2c", 0, 0, 0.5], ["Se", "8k", 0.2045, 0.1816, 0.6646]], "relaxed_in": "r²SCAN", "starting_structure": "a calculated one, made by putting other elements into a structure from the Materials Project or the Crystallography Open Database and relaxing it with the learned potential PET-OMat"}, "ground_state": {"method": "r²SCAN", "program": "dft", "energy_above_hull_meV_per_atom": 45, "magnetic_order": "none"}, "notes_on_the_results": {"notes": ["The gap of these bands, 0.65 eV, is well under HSE06's with spin–orbit coupling, 1.31, so their edges may be other states than the real ones, or have other shapes.", "The remaining notes are on the crystal's structure and ground state.", "Another structure of this formula, one from our own calculations in space group Ama2, lies 42 meV per atom below the crystal."], "on_the_method": {"known_error": "These bands' gap is far from HSE06's, which our tests don't cover, and a light band's mass can then be off by a factor of two or more."}}, "run_times": {"this_property": ["r²SCAN single point with band energies, 4 runs (8 atoms, 5×5×5 k-mesh): from 16 s (bands at 58 k-points) to 31 s (bands at 91 k-points) on 4 vCPUs (AMD EPYC), summing to 87 s.", "r²SCAN single point with band energies, 2 runs (8 atoms, 5×5×5 k-mesh, bands at 320 k-points): 14 to 18 s each on 16 vCPUs (AMD EPYC).", "BoltzTraP2, band interpolation and Boltzmann transport (8 atoms, 2 bands, 284 irreducible k-points): 13 s on 4 vCPUs (AMD EPYC).", "Together these used 15 vCPU-minutes."]}}